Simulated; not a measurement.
{"formula": "Ba3Mn2Ge4O14", "space_group": "C2", "property": "relaxed structure and formation energy", "method": {"name": "r²SCAN+U (U = 1.7 eV on Mn)", "program": "dft", "known_error": "On oxides and halides with a U in our tests, it missed measured formation enthalpies by 0.03 eV per atom and volumes by 1% on average. Its competing phases and elements may have used one too. Put on one zero, their energies agreed within 0.13 meV per atom in nine of ten, but about one magnetic run in fifty ended in another state."}, "notes": ["A learned potential took the relaxation's first steps, and DFT finished it. No distortion of lower symmetry was looked for, except any that an order of spins or orbitals brings, so the crystal may be unstable against one.", "The hull is built from a list of measured and predicted phases of these elements, in the same method. Most of those were relaxed by a learned potential and then loosely by DFT, which in a few left the potential's cell as it was.", "The energies of the metals with a U, and of O₂, F₂ and Cl₂, each have a shift that is fitted to measured formation enthalpies.", "A label such as Ba1 counts that element's sites, in the structure's order.", "The formation energy is relative to bcc Ba, Mn's fitted energy, diamond Ge and O₂'s fitted energy.", "Our list of phases has no other structure of this formula, so none was compared.", "In our tests on oxides, the gap in r²SCAN with a U missed measured ones by 0.5 eV on average, and was about as often too wide as too narrow.", "r²SCAN+U can choose the wrong magnetic order, or give one to a crystal that really has none."], "caution": "Some of these results are doubtful; see the notes after them.", "values": {"formation_energy_eV_per_atom": -2.403, "energy_above_hull_meV_per_atom": 0, "band_gap_eV": 1.78, "gap_is_direct": true, "least_direct_gap_eV": 1.78, "density_g_per_cm3": 5.16, "volume_Å3_per_atom": 14.5, "magnetic_order": "ferromagnetic", "kind_of_order_is_decided_in_this_method": false, "net_moment_μB_per_formula_unit": 8.0, "dimensions_of_bonding": 3, "is_polar": true, "nearest_neighbours_Å": {"Ge–O": 1.71, "Mn–O": 1.88, "Ba–O": 2.61}, "neighbours": {"Ba1": "10 O (6 at 2.71 to 2.81 and 4 at 3.26 to 3.46 Å) [2 more O at 3.86 Å]", "Ba2": "8 O at 2.61 to 2.87 Å", "Mn1": "6 O (2 at 1.90, 2 at 1.98 and 2 at 2.36 Å) [MnO₆ octahedron, uneven bonds, angles 78 to 101°]", "Mn2": "6 O (2 at 1.88, 2 at 2.13 and 2 at 2.16 Å, the nearest two 169° apart) [MnO₆ octahedron, uneven bonds, angles 84 to 101°]", "Ge1 and Ge2": "4 O at 1.71 to 1.81 Å [GeO₄ tetrahedron, angles 99 to 122°]", "O1": "2 Mn at 1.88 and 1.90 Å (110° apart) and 2 Ba at 2.61 and 3.26 Å", "O2": "1 Ge at 1.73 Å, 1 Mn at 1.98 Å (Ge–O–Mn 119°) and 1 Ba at 2.76 Å", "O3": "1 Ge at 1.73 Å, 1 Mn at 2.16 Å (Ge–O–Mn 132°) and 2 Ba at 2.71 and 2.85 Å", "O4": "1 Ge at 1.73 Å, 2 Mn at 2.13 and 2.36 Å and 1 Ba at 2.74 Å", "O5": "2 Ge at 1.79 and 1.80 Å (126° apart) and 2 Ba at 2.87 and 3.46 Å", "O6": "1 Ge at 1.71 Å and 3 Ba (1 at 2.70, 1 at 2.72 and 1 at 2.81 Å)", "O7": "2 Ge at 1.81 Å (129° apart) and 2 Ba at 2.80 and 2.85 Å"}, "shortest_distances_of_other_pairs_Å": {"Mn–Mn": 3.1, "Mn–Ge": 3.18, "Ge–Ge": 3.2, "Ba–Mn": 3.51, "Ba–Ge": 3.53}, "lowest_mixture_of_other_formulas": [{"formula": "BaGeO3", "space_group": "C2/c", "share_of_atoms": 0.547, "formation_energy_eV_per_atom": -2.59, "structure_is_from": "OQMD"}, {"formula": "BaGe4O9", "space_group": "P321", "share_of_atoms": 0.225, "formation_energy_eV_per_atom": -2.192, "structure_is_from": "the Materials Project"}, {"formula": "Mn3O4", "space_group": "I4_1/amd", "share_of_atoms": 0.135, "formation_energy_eV_per_atom": -2.061}, {"formula": "BaMn6O12", "space_group": "C2/m", "share_of_atoms": 0.092, "formation_energy_eV_per_atom": -2.112, "structure_is_from": "the Materials Project"}], "energy_above_that_mixture_meV_per_atom": -18}, "structure": {"cell": {"a": 15.162, "b": 8.155, "c": 5.404, "beta": 93.54}, "sites": [["Ba", "2a", 0, 0, 0], ["Ba", "4c", 0.2044, 0.6716, 0.9851], ["Mn", "2a", 0, 0.4705, 0], ["Mn", "2b", 0, 0.6573, 0.5], ["Ge", "4c", 0.1267, 0.349, 0.4575], ["Ge", "4c", 0.1667, 0.9653, 0.5107], ["O", "4c", 0.0566, 0.6354, 0.2015], ["O", "4c", 0.059, 0.2946, 0.2004], ["O", "4c", 0.088, 0.8471, 0.6449], ["O", "4c", 0.0942, 0.4916, 0.6705], ["O", "4c", 0.1557, 0.1685, 0.6333], ["O", "4c", 0.1747, 0.9644, 0.1961], ["O", "4c", 0.2294, 0.4084, 0.3301]], "relaxed_in": "r²SCAN+U (U = 1.7 eV on Mn)", "before_relaxation": {"source": "a guess, made by putting other elements into another crystal's structure, and relaxing or resizing it with learned potentials", "space_group": "C2", "cell": {"a": 15.149, "b": 8.159, "c": 5.411, "beta": 93.51}, "sites": [["Ba", "2a", 0, 0, 0], ["Ba", "4c", 0.2047, 0.6683, 0.9809], ["Mn", "2a", 0, 0.4703, 0], ["Mn", "2b", 0, 0.6569, 0.5], ["Ge", "4c", 0.1263, 0.3478, 0.454], ["Ge", "4c", 0.1667, 0.963, 0.509], ["O", "4c", 0.056, 0.6339, 0.2012], ["O", "4c", 0.061, 0.2938, 0.1915], ["O", "4c", 0.0868, 0.8458, 0.6412], ["O", "4c", 0.0927, 0.489, 0.6682], ["O", "4c", 0.1561, 0.167, 0.63], ["O", "4c", 0.1754, 0.961, 0.194], ["O", "4c", 0.2297, 0.4071, 0.3284]]}}, "notes_on_the_results": {"notes": ["Another state ties with parallel spins, which are shown by convention.", "Through its 10 O, Ba1 shares faces with 2 Ba, edges with 2 Ba, 4 Mn and 2 Ge, and corners with 6 Ge. Through its 8 O, Ba2 shares a face with 1 Ba, edges with 3 Ba, 2 Mn and 2 Ge, and corners with 1 Mn and 6 Ge. Through its 6 O, Mn1 shares edges with 4 Ba and 2 Mn, and corners with 4 Ge. Through its 6 O, Mn2 shares edges with 4 Ba and 2 Mn, and corners with 2 Ba and 4 Ge. Through its 4 O, Ge1 shares corners with 6 Ba, 3 Mn and 2 Ge (Ge–O–Ge 126 to 129°). Through its 4 O, Ge2 shares edges with 3 Ba, and corners with 3 Ba, 1 Mn and 2 Ge (Ge–O–Ge 126 to 129°).", "The relaxed crystal is itself among the listed phases, one built by analogy with a form of Ba₃Fe₂Ge₄O₁₄.", "The magnetic order is undecided, since the lowest states are too close to rank with confidence.", "The gap depends on the order: in r²SCAN+U and on the same k-points, another state, with opposed spins and no net moment, has a gap that is 0.13 eV wider.", "Occupations of the d shells' natural orbitals, out of 1 for each spin, with U = 1.7 eV on Mn: Mn1, majority 0.99 × 3, 0.98, 0.49 and minority 0.25, 0.11, 0.09, 0.06 × 2; Mn2, majority 1.00, 0.99 × 3, 0.46 and minority 0.24, 0.12, 0.09, 0.08, 0.04.", "The electrons with a U may settle in several states, and this is the lowest that a search found in this cell.", "The band gap is direct, at the zone-boundary point k = (0, 0, 0.5). Both edges of the gap belong to the majority spin. The valence bands are as high at the zone-boundary point k = (1, 0, 0), to within 0.01 eV. Here k is in the reciprocal axes of the conventional cell."]}, "run_times": {"relaxation_and_ground_state": ["The learned potential PET-OMat, first guess at the structure, which DFT may not use (23 atoms): 10 s on 4 vCPUs (AMD EPYC).", "r²SCAN+U single point, 7 runs (23 atoms, spin-polarised): from 23 s (18 k-points, light settings) to 59 s (30 k-points) on 4 vCPUs (AMD EPYC), summing to 4.5 min.", "r²SCAN+U single point, 15 runs (spin-polarised): from 15 s (23 atoms, 36 k-points, light settings) to 2.0 min (46 atoms, 72 k-points) on 16 vCPUs (AMD EPYC), summing to 9.6 min.", "r²SCAN+U search for the lowest filling of the orbitals, 2 runs (23 atoms, 9 k-points, spin-polarised, light settings): 22 to 46 s each on 4 vCPUs (AMD EPYC).", "r²SCAN+U relaxation (23 atoms, 30 k-points, spin-polarised, 6 steps): 29 s on 16 vCPUs (AMD EPYC).", "r²SCAN+U single point with band energies, 3 runs (23 atoms, 144 k-points, spin-polarised): from 54 s (bands at 45 k-points) to 80 s (bands at 88 k-points) on 16 vCPUs (AMD EPYC), summing to 3.2 min.", "Together these used 3.9 vCPU-hours."]}}